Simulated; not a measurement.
{"formula": "SrCuSn2", "space_group": "Cmcm", "property": "phonon-limited electrical resistivity", "method": {"name": "Harmonic phonons and their coupling to the electrons by linear response in PBEsol, with spin–orbit coupling, and then the Boltzmann equation, whose result our own script scales to the converged plasma energy", "program": "dft", "known_error": "In our tests on 16 heavy metals it gave 0.6 to 1.3 times the measured resistivities, and typically 0.85 times."}, "notes": ["The mesh of phonons stands for a supercell 12 Å wide. The electrons' smearing of 0.4 eV, with which the phonons were calculated, can hide a weak charge-density wave. For the sums over the Fermi surface, the phonons and their coupling were interpolated onto a much denser mesh.", "The resistivity that is given without an axis is the inverse of the conductivity's mean over directions, the mean free path is a mean too, and the plasma energy a root mean square.", "In our tests on 19 superconductors, which were without spin–orbit coupling, λ in PBEsol missed the value inferred from experiment by a factor of 1.4 on average.", "It's in PBEsol since we don't run r²SCAN's linear response with spin–orbit coupling."], "caution": "Some of these results are doubtful; see the notes after them.", "structure": {"cell": {"a": 4.616, "b": 19.429, "c": 4.543}, "sites": [["Sr", "4c", 0, 0.1084, 0.25], ["Cu", "4c", 0, 0.3244, 0.25], ["Sn", "4c", 0, 0.4566, 0.25], ["Sn", "4c", 0, 0.7496, 0.25]], "relaxed_in": "r²SCAN", "starting_structure": "a measured one from the Crystallography Open Database"}, "values": {"resistivity_300K_microohm_cm": 29, "resistivity_by_axis_300K_microohm_cm": {"a": 24, "b": 95, "c": 19}, "resistivity_rise_300K_percent_per_K": 0.34, "resistivity_77K_microohm_cm": 6.4, "resistivity_of_8nm_wire_along_best_of_three_axes_300K_microohm_cm": 39, "current_weighted_mean_free_path_300K_nm": 7.8, "drude_lifetime_300K_fs": 8.7, "electronic_thermal_conductivity_by_wiedemann_franz_300K_W_per_m_K": 25, "plasma_energy_eV": 4.4, "plasma_energy_by_axis_eV": {"a": 5.1, "b": 2.4, "c": 5.1}, "root_mean_square_fermi_speed_1e6_m_per_s": 0.72, "states_of_both_spins_at_fermi_level_per_eV_per_atom": 0.35, "electron_phonon_coupling_lambda": 0.52, "transport_electron_phonon_coupling": 0.54, "phonon_energy_below_which_half_of_the_transport_coupling_lies_meV": 7.0, "phonon_energy_below_which_half_of_the_resistivity_at_77K_lies_meV": 5.8}, "ground_state": {"method": "r²SCAN", "program": "dft", "energy_above_hull_meV_per_atom": 0, "magnetic_order": "none"}, "notes_on_the_results": {"notes": ["The values aren't for the structure given, but for the one to which it relaxes again in PBEsol without spin–orbit coupling, where its volume is 2.8% smaller.", "In μΩ cm, the resistivity is 1207 times the transport coupling, λ_tr, over the square of the plasma energy in eV, times 0.99 for how fully 300 K excites the phonons, and times 0.87 for the rest: the current favours the states that scatter least, and the bands change within kT of the Fermi level. The rise with temperature and the value at 77 K are by Ziman's formula, which at 77 K lay 10 to 80% above the full Boltzmann equation in our tests.", "The wire is a square one along c, the best of three directions at right angles, whose walls scatter every electron diffusely. Wires in other directions may differ: in our two tests on cubic metals, they gave up to 7% more in NiAl, and about twice as much in ReO₃.", "The mean free path isn't scaled to the converged plasma energy, and its convergence with the mesh for the Fermi surface wasn't checked. With an eighth of the points on the mesh for the Fermi surface, the resistivity comes out within 1%, and the wire's differs by under 1%. The full mesh's density of states is within 3% of the converged one. The phonons' own mesh wasn't refined. The phonons were calculated directly at none of the wavevectors that would double the primitive cell, so an instability there could be missed."]}, "run_times": {"this_property": ["PBEsol single point, 2 runs (8 atoms): 6 s (48 k-points) and 19 s (448 k-points) on 4 vCPUs (AMD EPYC).", "PBEsol relaxation (8 atoms, 196 k-points, 6 steps): 19 s on 4 vCPUs (AMD EPYC).", "PBEsol+SOC DFPT electron–phonon coupling with its ground state, Boltzmann resistivity and Eliashberg equations (8 atoms, 243 k-points, 9-point q-mesh, 4,608-point fine k- and q-mesh): 80 min on 60 vCPUs (Intel Xeon).", "Together these used 80 vCPU-hours."]}}